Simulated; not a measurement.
{"formula": "BiMgSc2O6", "space_group": "R3", "property": "a calculation that gave no result", "of": {"calculation": "magnetocrystalline anisotropy", "settings": {"functional": "r2SCAN", "self-consistent": false}}, "method": {"name": "magnetocrystalline anisotropy, for the crystal as relaxed in r²SCAN", "program": "dft"}, "notes": ["The remaining notes are on the crystal's structure and ground state.", "r²SCAN can choose the wrong magnetic order, or give one to a crystal that really has none."], "caution": "The crystal's structure or ground state is in some doubt; see the notes after the results.", "structure": {"cell": {"a": 5.435, "c": 14.383}, "sites": [["Bi", "3a", 0, 0, 0], ["Mg", "3a", 0, 0, 0.4944], ["Sc", "3a", 0, 0, 0.2809], ["Sc", "3a", 0, 0, 0.7875], ["O", "9b", 0.008, 0.7019, 0.8868], ["O", "9b", 0.0313, 0.395, 0.055]], "relaxed_in": "r²SCAN", "starting_structure": "a calculated one from the Alexandria database"}, "ground_state": {"method": "r²SCAN", "program": "dft", "energy_above_hull_meV_per_atom": 98, "magnetic_order": "antiferromagnetic"}, "notes_on_the_results": {"notes": ["The anisotropy is not settled, since the spins' response to spin–orbit coupling could not be solved in second variation. Self-consistent runs, which don't need that response, weren't made.", "The remaining notes are on the crystal's structure and ground state.", "Where a spin is spread over several atoms, as here, the gap in r²SCAN was typically about half of HSE06's in our tests.", "By the formula's charges, its Bi has a partly filled s shell, so in the real crystal those ions may split into two valences, and have no moments. In our tests the lowest forms of BaBiO₃, SrBiO₃ and BiO₂ had two Bi sites and no moments."]}, "run_times": {"this_calculation": ["r²SCAN single point with force-theorem magnetic anisotropy, stopped by an error (20 atoms, 64 k-points, spin-polarised): 61 s on 16 vCPUs (Intel Xeon).", "r²SCAN single point (20 atoms, 64 k-points, spin-polarised): 30 s on 4 vCPUs (Intel Xeon).", "pymatgen, Ewald sums of magnetic dipoles: 1 s on 4 vCPUs (Intel Xeon).", "Together these used 18 vCPU-minutes."]}}